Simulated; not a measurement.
{"fragment": "MoCl4", "formula": "MoCl4", "covered_by": "O*, 12 in the cell, or 10.7 a nm²", "face": "Mo(110)", "about": "Part of a network of reactions for the thermal atomic layer deposition of Mo on itself. The slab was cut from the crystal at rev-vdW-DF2's lattice (a = 3.149 Å), and is 6.7 Å thick, with its lowest 50% of atoms held. In rev-vdW-DF2's tests of this slab with Cl, CO and an adatom, a finer k-mesh than the energies' moved an energy of adsorption by up to 0.03 eV (1.5%), a wider cell (where the site was the same) by 0.02 eV (0.8%), and more held layers by 0.02 eV (0.9%), where the percentages are of those energies' mean size. ", "method": "Plane-wave PAW DFT in our DFT code. rev-vdW-DF2 made the structures and vibrations, from starts that learned potentials proposed, and r²SCAN+rVV10, optB88-vdW and RPBE are single points on those structures. optB88-vdW is close kin to rev-vdW-DF2, so their agreement shows little. RPBE has no dispersion, so it binds large fragments too weakly, to the slab and to each other. A star marks what is adsorbed. Energies are electronic, with no zero-point energy unless they say so. PET-MAD ran with D3 dispersion. The slab is Mo64, with its lowest 32 atoms held, in a cell of 1.12 nm² by 25 Å, with a dipole correction. Its k-mesh is 2×2 shifted for structures and 3×3 for energies, which are extrapolated from a Gaussian smearing of 0.2 eV. Each energy had a search for lower electronic states. rev-vdW-DF2's also tested for a magnet, and the other methods have spin only where it found one. In a bond or a structure the slab's atoms are marked (s) and the layer's (l), and z is from the slab's highest atom under the layer alone. Atoms count as bonded within 1.22 times the sum of their covalent radii plus 0.1 Å, and hollows of different stacking aren't told apart. Wavenumbers are with the slab held still, so by the reduced mass the stretch of a bond to one of its atoms is too low, by up to about half where that atom is much the lighter. The layer is held still too, so the stretch of a heavy atom's bond to one of its light atoms can be several times too low. The layer's copies are spectators, and whatever the equation names is added to them. Every structure has that same count, which stay whole on the slab but are arranged anew, and its energy is taken against the layer alone, as its own search arranged it, which needn't be the lowest way. What is added can squeeze the spectators into the rest of a small cell, which can cost more than on a wide face at this coverage. Only a metal atom that is added, bare or in a complex, may bond to spectators, and not if one of its ligands is their like. Any other bond to one counts as another species, and so as another step. Whether such a layer would form, or last at a process's temperature, isn't tested here.", "the_layer_alone_in_rev-vdW-DF2": {"copies_by_their_bonds": {"O to 3 Mo": 11, "O to 4 Mo": 1}}, "known_errors": ["Against 9 binding energies of H, O and small molecules on Ru, Rh and Ir, derived from measurements, the mean absolute error was 0.33 eV (29% of the mean size) in rev-vdW-DF2, 0.49 (43%) in r²SCAN+rVV10, 0.33 (29%) in optB88-vdW and 0.29 (25%) in RPBE. In rev-vdW-DF2, all of them were too strong. RPBE's error is mostly that of NH₃ and two alkanes, which it binds too weakly or not at all. In rev-vdW-DF2, 7 differences between them of over 0.2 eV (0.61 on average) were 25% off, and 100% had the right sign. So rev-vdW-DF2 missed our pass mark (0.2 eV and 25%, with differences under 50% off and 85% right in sign). Trends between faces are barely tested. No measured case had a halogen, a precursor or a large ligand, or was on Mo or a compound.", "In all 26 whole reactions that were checked against tabulated enthalpies (of metal halides, carbonyls and RuO₄), all four methods put the way from the gaseous precursor to the film too far uphill, by a mean 1.6 to 1.9 eV a molecule (47% to 57% of the mean size). Their spread doesn't show this error, and how it's shared among the steps is unknown.", "That check is of clean faces. Among spectators only two values were checked, water's binding among O on Ru and CO's barrier to burning among O on Rh (with 0.44 of a layer, against the measured 0.5), and the mean absolute error was 0.18 eV (20% of the mean size) in rev-vdW-DF2, 0.33 (37%) in r²SCAN+rVV10, 0.18 (21%) in optB88-vdW and 0.27 (30%) in RPBE. These are too few for a pass.", "A lower arrangement may exist. A fragment that is no step's reactant has seldom had such a start.", "Of 161 random states and tops on covered faces, a search twice as long from another seed found one lower by over 0.1 eV for 29 (18%), by 1.12 eV at most, and only a higher one for 25. It found one for 1 of the 2 that had none.", "In 14 random cases with no spin in the narrower cells, VASP's r²SCAN+rVV10 gave the saddles' heights over their two ends within 0.008 eV of this program's on average (1.0% of their mean size), and 0.04 eV at worst."], "search": "The learned potential PET-MAD relaxed 56 starts, and then 32 changes to the lowest. The starts brought the free molecule down onto the layer or into a hole in it, or took its poses from the clean face, so a lower form may lie behind a barrier. Some were set aside, as it broke up (8 starts); one of the slab's atoms left its site (2 starts); two spectators came within bonding distance (2 starts). Another learned potential relaxed the lowest again. DFT relaxed 4 of the proposed structures.", "reaction": "MoCl4(g) → MoCl4*", "its_energy_eV": {"covered": {"rev-vdW-DF2": -2.91, "r²SCAN+rVV10": -2.99, "optB88-vdW": -2.7, "RPBE": -0.37, "range": "2.62 eV, 117% of their mean size (0.29 eV without RPBE)", "signs": "agree"}, "clean": {"rev-vdW-DF2": -5.74, "r²SCAN+rVV10": -5.91, "optB88-vdW": -5.64, "RPBE": -3.59}}, "rise_from_the_clean_face_eV": {"rev-vdW-DF2": 2.83, "r²SCAN+rVV10": 2.92, "optB88-vdW": 2.94, "RPBE": 3.22, "range": "0.39 eV, 13% of their mean size (0.11 eV without RPBE)", "signs": "agree"}, "entrance": "PET-MAD pressed the molecule through the layer onto the slab and lifted it off in several ways, and DFT relaxed only the highest point of the lowest one or two, with the height of its centre held and springs that keep its bonds from stretching far, which can raise it. A point whose layer then moved by over 0.8 Å is passed over, so the easiest way in may be lower. It lay 4.1 Å from the slab, and at -0.39 eV against the free molecule in rev-vdW-DF2. So no clear barrier over the gas was seen, but the potential may hide one further in. The layer moved by up to 0.3 Å in that relaxation, so a point further in may lie higher.", "in_rev-vdW-DF2": {"bonded": "Mo to 4 Mo; Cl to 3 Mo (×2); Cl to 1 Mo; Mo to a spectator's O", "bonded_on_the_clean_face": "Mo to 4 Mo; Cl to 1 Mo (×2); Cl to 3 Mo (×2)", "bonds_to_the_slab_Å": {"Mo1–Mo(s)": [2.58, 2.77, 2.77, 2.81], "Cl2–Mo(s)": [2.46, 2.62, 2.66], "Cl3–Mo(s)": [2.54], "Cl4–Mo(s)": [2.55, 2.68, 2.83]}, "own_bonds_Å": {"Mo1–Cl2": 2.96, "Mo1–Cl3": 2.43, "Mo1–Cl4": 2.4, "Mo1–Cl5": 2.32}, "bader_charge_e": -0.66, "bader_charges_e": {"Mo1": 1.17, "Cl2": -0.43, "Cl3": -0.48, "Cl4": -0.44, "Cl5": -0.47}, "work_function_eV": {"the_layer_alone": 5.94, "with_it": 6.29}, "wavenumbers_cm-1": "55 79 105 131 135 152 159 186 198 207 214 262 287 310 363", "to_the_nearest_spectators_Å": ["Mo1–O(l) 2.14", "Cl2–O(l) 2.76", "Cl4–O(l) 2.87"], "structure_Å": "Mo1 0.00 0.00 1.86; Cl2 -2.26 -1.91 1.87; Cl3 -1.06 2.11 2.42; Cl4 2.27 0.76 2.03; Cl5 -0.01 -0.64 4.09; Mo(s) -0.88 -1.19 -0.25; Mo(s) -1.57 1.44 0.03; Mo(s) 1.83 -0.94 0.00; Mo(s) 1.10 1.70 -0.04; Mo(s) -3.56 -1.07 -0.04; Mo(s) -2.61 -3.67 -0.10; Mo(s) 3.85 1.60 -0.16; O(l) 0.45 -1.96 1.14; O(l) -3.12 0.58 1.07; O(l) 1.45 3.33 1.07"}, "doubts": ["Some of these results are doubtful; see the notes after them."], "notes_on_the_results": {"doubts": ["On PET-MAD 8 of 56 starts of MoCl4* broke up, so it may split where it reaches the slab, as most of those starts put it in a ready hole in the layer. Its state is only the lowest that stayed whole.", "In MoCl4* one Mo–Cl bond is 2.96 Å, against another's 2.32, so that ligand has nearly left.", "In rev-vdW-DF2 4 of 5 starts of MoCl4* on the clean face didn't stay as they were. The lowest of those became MoCl2* + 2 Cl*, 0.98 eV below the given state, which may be short-lived.", "On PET-MAD 63 of 64 starts of MoCl4* on the clean face broke up, so it may split as it lands. Its state is only the lowest that stayed whole."]}, "run_times": ["a search for a fragment's layers with the learned potential PET-MAD (89 atoms): 1,288 s on 16 vCPUs (AMD EPYC).", "anneals by molecular dynamics, and relaxations with a learned potential, and not DFT (76 atoms): 125 s on one shared H100.", "relaxations with a learned potential, and not DFT, 2 runs (76 to 81 atoms): 2 s each on one shared H100.", "rev-vdW-DF2 relaxation of a slab in our DFT code, 8 runs (76 to 81 atoms): 40 to 401 s each on 16 vCPUs (AMD EPYC, Intel Xeon).", "rev-vdW-DF2 single point on a slab in our DFT code, with a search for lower electronic states, 7 runs (76 to 81 atoms): 20 to 525 s each on 16 vCPUs (AMD EPYC).", "a search for a fragment's poses with the learned potential PET-MAD (69 atoms): 373 s on 16 vCPUs (AMD EPYC).", "a search for a fragment's poses among spectators with the learned potential PET-MAD (81 atoms): 454 s on 16 vCPUs (AMD EPYC).", "r²SCAN+rVV10 single point on a slab in our DFT code, with a search for lower electronic states, 4 runs (76 to 81 atoms): 150 to 446 s each on 16 vCPUs (AMD EPYC).", "optB88-vdW single point on a slab in our DFT code, with a search for lower electronic states, 4 runs (76 to 81 atoms): 51 to 891 s each on 16 vCPUs (AMD EPYC, Intel Xeon).", "RPBE single point on a slab in our DFT code, with a search for lower electronic states, 4 runs (76 to 81 atoms): 35 to 272 s each on 16 vCPUs (AMD EPYC, Intel Xeon).", "rev-vdW-DF2 force constants of an adsorbate by finite differences in our DFT code (81 atoms): 640 s on 16 vCPUs (AMD EPYC).", "rev-vdW-DF2 relaxation with a molecule's height held in our DFT code, with the learned potential PET-MAD choosing the steps, 2 runs (81 atoms): 501 to 867 s each on 16 vCPUs (Intel Xeon)."]}